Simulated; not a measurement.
{"formula": "C36H26Cl2N2O8", "space_group": "P-1", "property": "Bader charges", "method": {"name": "r²SCAN+rVV10, with Bader's analysis of the density", "program": "our DFT code", "known_error": "In our tests on over 100 crystals, our DFT code's and VASP's mean charges of an element differed by 0.01 e in the median, and by about 0.3 e at most, in perchlorates, where our DFT code's match a calculation with all the electrons."}, "notes": ["Sites are numbered by element in the order of the structure's list, and are given only where an element's atoms differ by 0.05 e or more.", "A Bader charge is not an oxidation state: in a salt it's usually smaller, and in an alloy it also counts how the atoms share the space.", "Our own script averages the atoms' charges, and gives any maximum of the density on a bond between two like atoms of a non-metal or metalloid to those atoms.", "The remaining notes are on the crystal's structure and ground state.", "In a crystal of molecules, the gap in r²SCAN+rVV10 was typically 35 to 45% narrower than by G₀W₀ in our tests."], "caution": "The crystal's structure or ground state is in some doubt; see the notes after the results.", "values": {"mean_charges_e": {"C": 0.24, "H": 0.18, "O": -1.25, "N": -1.39, "Cl": -0.26}, "charges_of_unlike_sites_e": {"C1": 0.51, "C2": 0.01, "C3": -0.03, "C4": 1.74, "C5": -0.01, "C6": 0.0, "C7": -0.04, "C8": 0.48, "C9": -0.03, "C10": 0.01, "C11": 0.01, "C12": -0.04, "C13": 0.03, "C14": 0.0, "C15": 1.71, "C16": 0.0, "C17": -0.04, "C18": -0.03, "H1": 0.1, "H2": 0.57, "H3": 0.15, "H4": 0.06, "H5": 0.09, "H6": 0.11, "H7": 0.16, "H8": 0.66, "H9": 0.11, "H10": 0.07, "H11": 0.1, "H12": 0.06, "H13": 0.12}, "mean_basin_volumes_Å3": {"C": 9.7, "H": 5.3, "O": 17.6, "N": 13.2, "Cl": 29.6}}, "structure": {"cell": {"a": 7.457, "b": 10.586, "c": 11.125, "alpha": 115.91, "beta": 91.58, "gamma": 110.35}, "sites": [["C", "2i", 0.0539, 0.068, 0.3041], ["C", "2i", -0.0055, 0.8644, 0.7657], ["C", "2i", 0.0508, 0.4351, 0.5761], ["C", "2i", 0.0804, 0.3539, 0.6531], ["C", "2i", 0.1424, 0.6109, 0.4844], ["C", "2i", 0.1382, 0.9541, 0.8875], ["C", "2i", 0.1982, 0.5498, 0.5601], ["C", "2i", 0.1721, 0.1741, 0.8604], ["C", "2i", 0.19, 0.8805, 0.9578], ["C", "2i", 0.2239, 0.1135, 0.9356], ["C", "2i", 0.2822, 0.731, 0.1153], ["C", "2i", 0.3136, 0.956, 0.0806], ["C", "2i", 0.3421, 0.6783, 0.1961], ["C", "2i", 0.3658, 0.8887, 0.1576], ["C", "2i", 0.4155, 0.6178, 0.6171], ["C", "2i", 0.4851, 0.7743, 0.3163], ["C", "2i", 0.5058, 0.9867, 0.2806], ["C", "2i", 0.4334, 0.0696, 0.6419], ["H", "2i", 0.0818, 0.2583, 0.2742], ["H", "2i", 0.0034, 0.1366, 0.688], ["H", "2i", 0.1657, 0.1325, 0.3968], ["H", "2i", 0.1207, 0.756, 0.9054], ["H", "2i", 0.1718, 0.6504, 0.0219], ["H", "2i", 0.255, 0.6986, 0.4716], ["H", "2i", 0.2356, 0.2943, 0.888], ["H", "2i", 0.3617, 0.5489, 0.7544], ["H", "2i", 0.333, 0.1905, 0.03], ["H", "2i", 0.3823, 0.0804, 0.131], ["H", "2i", 0.3213, -0.0087, 0.5491], ["H", "2i", 0.4314, 0.8916, 0.6861], ["H", "2i", 0.5281, 0.7271, 0.3754], ["O", "2i", -0.0364, 0.2168, 0.607], ["O", "2i", 0.2146, 0.427, 0.7599], ["O", "2i", 0.4743, 0.6244, 0.7326], ["O", "2i", 0.5316, 0.6747, 0.5612], ["N", "2i", 0.0366, 0.0834, 0.7431], ["Cl", "2i", 0.2326, 0.4842, 0.1477]], "relaxed_in": "r²SCAN+rVV10", "starting_structure": "a measured one from the Crystallography Open Database"}, "ground_state": {"method": "r²SCAN+rVV10", "program": "our DFT code", "energy_above_hull_meV_per_atom": 240, "magnetic_order": "none"}, "notes_on_the_results": {"notes": ["The remaining notes are on the crystal's structure and ground state.", "The crystal's relaxation moved far from the starting structure.", "Its volume ends 6% smaller than in the measured structure from which it began. The calculation leaves out thermal and zero-point expansion."]}, "run_times": {"this_property": ["Our DFT code, r²SCAN+rVV10 single point with Bader charges (74 atoms, 64 k-points): 71 s on 16 vCPUs (Intel Xeon)."]}}